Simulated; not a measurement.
{"formula": "CaZnNiF6", "space_group": "P4_2nm", "property": "band gap and magnetic moments under pressure", "method": {"name": "r²SCAN+U (U = 2.4 eV on Ni), from cells of slightly less and more volume with the shape and atoms relaxed, at 0 K", "program": "dft", "known_error": "In our tests of r²SCAN on nine mostly stiff crystals without moments, the gap's dE/d ln V was on average 1.0 eV from the measured one and its dE/dP 7 meV per GPa, though a soft crystal's error per GPa can be many times that, and those tests say nothing of a magnet's slopes."}, "notes": ["The remaining notes are on the crystal's structure and ground state.", "In our tests on five chlorides and bromides, the gap in r²SCAN with a U was up to 1.5 eV too narrow. We have tested no fluoride, whose gap may be several eV too narrow.", "r²SCAN+U can choose the wrong magnetic order, or give one to a crystal that really has none."], "caution": "Some of these results are doubtful; see the notes after them.", "values": {"gap_slope_with_pressure_meV_per_GPa": 8.2, "gap_slope_with_log_volume_eV": -0.83, "least_direct_gap_slope_with_log_volume_eV": -0.62, "log_moment_slope_with_log_volume": -0.01, "hydrostatic_bulk_modulus_GPa": 101}, "structure": {"cell": {"a": 4.864, "c": 9.665}, "sites": [["Ca", "2a", 0, 0, 0], ["Zn", "2a", 0, 0, 0.3324], ["Ni", "2a", 0, 0, 0.6677], ["F", "4c", 0.1794, 0.1794, 0.5018], ["F", "4c", 0.205, 0.205, 0.8188], ["F", "4c", 0.2072, 0.2072, 0.1799]], "relaxed_in": "r²SCAN+U (U = 2.4 eV on Ni)", "starting_structure": "a calculated one from the Alexandria database"}, "ground_state": {"method": "r²SCAN+U", "program": "dft", "energy_above_hull_meV_per_atom": 45, "band_gap_eV": 5.36, "magnetic_order": "antiferromagnetic", "kind_of_order_is_decided_in_this_method": false}, "notes_on_the_results": {"notes": ["With 2% less and more volume (steps of 0.02 in ln V), and the shape and atoms relaxed, in the same magnetic order, the pressure changes by +2.12 and −1.93 GPa, which is a bulk modulus of 101 GPa. Each 1% of volume changes a by 0.39% and c by 0.23%.", "The r²SCAN+U gap changes by +15 meV when squeezed and by −19 meV when stretched, so dE/d ln V is −0.83 eV and dE/dP is 8.2 meV per GPa.", "The least direct gap changes by +10 meV when squeezed and by −15 meV when stretched, so its dE/d ln V is −0.62 eV and its dE/dP is 6.2 meV per GPa.", "The integral of the spin density's size, which is 0.23 μB per atom, changes by +0.02% when squeezed and by −0.02% when stretched, so d ln m/d ln V is −0.01.", "A slope of under 1 eV in the volume is within the method's error, so even its sign is unsure.", "The remaining notes are on the crystal's structure and ground state.", "The magnetic order is undecided, since the lowest states are too close to rank with confidence.", "The gap depends on the order: in r²SCAN+U and on the same k-points, another state, with a net moment of 2.0 μB per formula unit, has a gap that is 0.20 eV narrower."]}, "run_times": {"this_property": ["r²SCAN+U relaxation in a fixed cell, 7 runs (36 atoms, 90 k-points, spin-polarised): from 52 s (2 steps) to 3.4 min (4 steps) on 16 vCPUs, summing to 11 min.", "r²SCAN+U single point with band energies, 3 runs (36 atoms, 90 k-points, bands at 85 k-points, spin-polarised): 2.1 to 2.5 min each on 16 vCPUs, summing to 6.8 min.", "Together these used 4.8 vCPU-hours."]}}